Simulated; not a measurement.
{"formula": "MnFe2Sb2(PO4)6", "space_group": "R-3", "property": "electronic permittivity and Born charges", "method": {"name": "HSE06 perturbation theory, with the ions held, on the structure from r²SCAN+U (U = 1.7 eV on Mn and 2.5 eV on Fe), in its magnetic order", "program": "dft", "known_error": "In our tests of HSE06 on 15 magnetic insulators, beside four in which it gave no value or didn't finish, the electronic permittivity was typically 6% from the measured one, and no crystal's mean error was much over 10%, except in two compounds of Eu, whose values were 20 and 51% too high."}, "notes": ["The indices and the reflectance, at normal incidence, hold well below the gap and above the vibrations, and the polarisability is by Clausius and Mossotti's relation. A single permittivity is a mean over directions, and the single index and the reflectance follow from the mean electronic permittivity. The principal indices are listed lowest first, and the birefringence is their spread.", "Tensors have x along a and y in the plane of a and b, and a Born tensor is that of the atom at its site's listed position, with a row for each direction of the field. An element's sites are numbered in the structure's order.", "The structure's stability wasn't tested in HSE06.", "The values leave out spin–orbit coupling.", "The remaining notes are on the crystal's structure and ground state.", "In our tests on oxides, the gap in r²SCAN with a U missed measured ones by 0.5 eV on average, and was about as often too wide as too narrow.", "r²SCAN+U can choose the wrong magnetic order, or give one to a crystal that really has none."], "values": {"electronic_permittivity": 2.96, "refractive_index": 1.72, "principal_refractive_indices": [1.717, 1.717, 1.724], "birefringence": 0.007, "reflectance_below_the_gap": 0.07, "electronic_polarisability_Å3_per_formula_unit": 41.5, "electronic_permittivity_tensor": [[2.95, 0, 0], [0, 2.95, 0], [0, 0, 2.97]], "born_charges_e": [{"site": "Mn", "mean": 2.6, "tensor": [[2.33, -0.21, 0], [0.21, 2.33, 0], [0, 0, 3.14]]}, {"site": "Fe", "mean": 4.01, "tensor": [[3.85, -0.23, 0], [0.23, 3.85, 0], [0, 0, 4.33]]}, {"site": "Sb", "mean": 5.1, "tensor": [[5.25, -0.43, 0], [0.43, 5.25, 0], [0, 0, 4.8]]}, {"site": "P", "mean": 4.01, "tensor": [[4.06, 0.4, 0.29], [-0.71, 4.16, -0.32], [0.5, 0.34, 3.8]]}, {"site": "O1", "mean": -1.87, "tensor": [[-1.29, 0.49, -0.64], [0.56, -2.05, 1.12], [-0.6, 0.91, -2.26]]}, {"site": "O2", "mean": -1.93, "tensor": [[-1.96, 0.96, -0.04], [0.96, -2.14, 0.17], [-0.27, 0.45, -1.69]]}, {"site": "O3", "mean": -1.82, "tensor": [[-1.54, 0.34, 0.53], [0.56, -1.79, -0.75], [0.65, -0.7, -2.13]]}, {"site": "O4", "mean": -1.85, "tensor": [[-1.6, 0.7, 0.25], [1.0, -2.67, -0.6], [0.52, -0.79, -1.27]]}]}, "structure": {"cell": {"a": 8.367, "c": 21.799}, "sites": [["Mn", "3a", 0, 0, 0], ["Fe", "6c", 0, 0, 0.1461], ["Sb", "6c", 0, 0, 0.3545], ["P", "18f", 0.0067, 0.2943, 0.7492], ["O", "18f", 0.0016, 0.2002, 0.8084], ["O", "18f", 0.026, 0.191, 0.0804], ["O", "18f", 0.0744, 0.2206, 0.6953], ["O", "18f", 0.0799, 0.2194, 0.405]], "relaxed_in": "r²SCAN+U (U = 1.7 eV on Mn and 2.5 eV on Fe)", "starting_structure": "a calculated one from the Materials Project"}, "ground_state": {"method": "r²SCAN+U", "program": "dft", "energy_above_hull_meV_per_atom": 0, "magnetic_order": "ferrimagnetic"}, "run_times": {"this_property": ["HSE06 single point (35 atoms, 16 k-points, spin-polarised): 1.9 min on 16 vCPUs (Intel Xeon).", "HSE06 DFPT permittivity and Born charges with their ground state (35 atoms, 16 k-points, further k-points of its own for the field's response, spin-polarised): 8.1 min on 32 vCPUs (Intel Xeon).", "Together these used 4.8 vCPU-hours."]}}